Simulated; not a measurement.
{"formula": "Ba3Mn2ScO9", "space_group": "P6_3/mmc", "property": "Bader charges", "method": {"name": "r²SCAN+U (U = 1.7 eV on Mn), with Bader's analysis of the density", "program": "our DFT code", "known_error": "In our tests on over 100 crystals, our DFT code's and VASP's mean charges of an element differed by 0.01 e in the median, and by about 0.3 e at most, in perchlorates, where our DFT code's match a calculation with all the electrons."}, "notes": ["Sites are numbered by element in the order of the structure's list, and are given only where an element's atoms differ by 0.05 e or more.", "A Bader charge is not an oxidation state: in a salt it's usually smaller, and in an alloy it also counts how the atoms share the space.", "Our own script averages the atoms' charges, and gives any maximum of the density on a bond between two like atoms of a non-metal or metalloid to those atoms.", "The remaining notes are on the crystal's structure and ground state.", "r²SCAN+U can choose the wrong magnetic order, or give one to a crystal that really has none."], "caution": "Some of these results are doubtful; see the notes after them.", "values": {"mean_charges_e": null}, "structure": {"cell": {"a": 5.737, "c": 13.977}, "sites": [["Ba", "2b", 0, 0, 0.25], ["Ba", "4f", "1/3", "2/3", 0.0921], ["Mn", "4f", "1/3", "2/3", 0.6575], ["Sc", "2a", 0, 0, 0], ["O", "6h", 0.5218, 0.0436, 0.25], ["O", "12k", 0.1738, 0.3476, 0.5853]], "relaxed_in": "r²SCAN+U (U = 1.7 eV on Mn)", "starting_structure": "a guess, made by putting other elements into another crystal's structure, and relaxing or resizing it with learned potentials"}, "ground_state": {"method": "r²SCAN+U", "program": "our DFT code", "energy_above_hull_meV_per_atom": 4, "magnetic_order": "ferromagnetic"}, "notes_on_the_results": {"notes": ["A run for this analysis departs from the ground state's: a moment differs by 0.24 μB. So one of the two isn't converged, or they are in different states. For that reason its figures, which follow, don't count as the crystal's values.", "Bader charges, in e, as each element's mean: Ba +1.60, Mn +1.99, Sc +2.08 and O −1.21.", "Where an element's atoms differ, their charges by site are: O1 −1.14 and O2 −1.24.", "The atoms' regions have mean volumes, in Å³, of: Ba 21.6, Mn 6.6, Sc 8.2 and O 12.6.", "The remaining notes are on the crystal's structure and ground state.", "The ground state's Fermi level lies about 0.4 eV below a gap of about 2.6 eV, with 2 holes between them for every 30 atoms.", "The crystal comes out as a metal with its U, which suits insulators: a U favours moments, and an order of charges or orbitals that would open a gap can be missed."]}, "run_times": {"this_property": ["Our DFT code, r²SCAN+U single point with Bader charges (30 atoms, 400 k-points, spin-polarised): 75 s on 16 vCPUs (AMD EPYC)."]}}